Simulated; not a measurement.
{"formula": "MgAl11", "space_group": "P6/mmm", "property": "plasma frequency and Fermi velocity", "method": {"name": "r²SCAN", "program": "The DFT code and BoltzTraP2 26.3.1", "known_error": "In our tests on 28 metals, its plasma frequencies missed the measured ones by 13% in the median and were mostly too high, most of all in the magnets Fe and FeSn, at 1.7 and 2.6 times the measured."}, "notes": ["BoltzTraP2 interpolated the bands from 3910 irreducible k-points. The sums over the Fermi surface are at 300 K, without spin–orbit coupling. The plasma frequency is Drude's, unscreened. All electrons are taken to have one mean free path λ, which isn't calculated. Correlations that make electrons heavier are left out."], "structure": {"cell": {"a": 9.033, "c": 2.854}, "sites": [["Mg", "1a", 0, 0, 0], ["Al", "2c", "1/3", "2/3", 0], ["Al", "3f", 0.5, 0, 0], ["Al", "6m", 0.1767, 0.3534, 0.5]], "relaxed_in": "r²SCAN", "starting_structure": "a calculated one from the Alexandria database"}, "values": {"plasma_frequency_eV": 9.7, "rms_fermi_velocity_1e5_m_per_s": 12.5, "resistivity_times_mean_free_path_1e-16_ohm_m2": 6.88, "lowest_plasma_frequency_eV": 9.22, "highest_plasma_frequency_eV": 9.92, "resistivity_times_mean_free_path_along_best_axis_1e-16_ohm_m2": 6.8, "resistivity_times_mean_free_path_along_worst_axis_1e-16_ohm_m2": 7.06}, "ground_state": {"method": "r²SCAN", "program": "dft", "energy_above_hull_meV_per_atom": 80, "magnetic_order": "none"}, "notes_on_the_results": {"notes": ["The plasma frequency is 9.92 eV in the ab plane and 9.22 along c, with a root mean square of 9.70. On their own k-mesh, these sums have 0.39 states per eV and atom at the Fermi level.", "The resistivity times λ is 6.80 × 10⁻¹⁶ Ω m² in the ab plane and 7.06 along c, with a harmonic mean of 6.88."]}, "run_times": {"this_property": ["r²SCAN single point with band energies (12 atoms, 350 k-points, bands at 45 k-points): 11 s on 4 vCPUs (AMD EPYC).", "r²SCAN single point with band energies, 12 runs (12 atoms, 350 k-points): from 6 s (bands at 120 k-points) to 20 s (bands at 1,303 k-points) on 16 vCPUs (AMD EPYC), summing to 2.5 min.", "BoltzTraP2, band interpolation and Boltzmann transport, 5 runs (12 atoms): from 17 s (10 bands, 238 irreducible k-points) to 35 s (11 bands, 1,452 irreducible k-points) on 4 vCPUs (Intel Xeon), summing to 1.9 min.", "BoltzTraP2, band interpolation and Boltzmann transport (12 atoms, 11 bands, 3,910 irreducible k-points): 2.3 min on 32 vCPUs (AMD EPYC).", "Together these used 2.0 vCPU-hours."]}}